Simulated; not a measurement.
{"material": "Zn₀.₈₇₅Mg₀.₁₂₅Se₀.₉₃₇₅Te₀.₀₆₂₅/AlP₀.₈₁₂₅Sb₀.₁₈₇₅ on GaAs(110)", "family": "junctions between semiconductors of different families", "design": {"substrate": "GaAs", "face": "110", "first": "Zn0.875Mg0.125Se0.9375Te0.0625", "second": "AlP0.8125Sb0.1875"}, "junction": "Zn₀.₈₇₅Mg₀.₁₂₅Se₀.₉₃₇₅Te₀.₀₆₂₅/AlP₀.₈₁₂₅Sb₀.₁₈₇₅ on GaAs(110)", "substrate": "GaAs", "face": "110", "method": "VASP. Each layer is strained to the substrate's lattice and relaxed in r²SCAN+rVV10. Its band edges are HSE06's, plus the shift that spin–orbit coupling gives the valence edge in r²SCAN. A superlattice of the two, relaxed in r²SCAN, lines them up. An alloy's conduction edge is the centre of its lowest unfolded valley. Its valence edge comes from the centre of its cell's three top levels, split again by the standard three-band formula, with its parents' calculated splitting under this strain and the cell's own strength of spin–orbit coupling.", "check_against_measurements": {"summary": "Against 14 measured junctions between families, the barrier for holes missed by 0.38 eV on average and by up to 0.75. Ten have germanium or its tin alloy as one side, six of them from one laboratory, and all ten steps came out too large in size. Only two join a III–V to a II–VI, and both came out about 0.2 eV too small. The other two, with silicon and copper chloride, came out 0.6 eV too small, and silicon-rich layers were left out of these rules after that was seen. Ten were measured on (001), where the offset depends on the interface's make-up, and all were calculated on (110). Barriers for electrons missed by 0.34 on average, their changes were no better than predicting none, and the gaps weren't scored.", "properties": {"barrier for holes": {"bar": "missed, with values 0.38 eV off on average against a bar of 0.34, though its error in a change is 0.17 where predicting no change has 0.49", "least_change_taken_as_resolved": "0.65 eV"}}, "failed": {"barrier for electrons": "an error in a change of 0.34 eV, against a bar of 0.17 and 0.33 for predicting no change"}}, "limits": "The atoms are at rest and the interfaces abrupt. Each layer is taken as coherent and uniform, whether or not it could be grown so. This method's gaps are mostly too small, by up to about 0.3 eV in cubic III–V compounds, 0.5 in cubic II–VI ones and 0.9 in ZnO, so it can close a narrow gap that is really open. Real interfaces between families mix and dope each other, which is left out. Against the centre of the top levels in cells of 256 atoms, in r²SCAN without spin–orbit coupling, an alloy's valence edge was mostly within 0.04 eV, but up to 0.12 too low in alloys of very unlike anions, whose highest, partly localised level lay up to 0.18 above it. The small cell also mixes the valleys, so the conduction edge can lie 0.3 eV above the cell's lowest level, and is then uncertain by about 0.1.", "definition": "A barrier is the step in energy that a carrier meets in passing from the first layer into the second, as the mean of the superlattice's two interfaces. For electrons it is the second layer's conduction edge less the first's, and for holes the first layer's valence edge less the second's.", "barriers_eV": {"HSE06": {"electrons": -0.085, "holes": -0.646}, "HSE06 with spin–orbit coupling": {"electrons": -0.085, "holes": -0.587}}, "alignment_as_calculated": "of type I, with both carriers in the second layer, though its smaller barrier is near enough to zero for the method's error to change the type", "first_layer": {"material": "Zn0.875Mg0.125Se0.9375Te0.0625", "cell": "one special quasirandom structure of 32 atoms", "unstrained_a_by_Vegards_law_A": 5.711, "mean_strain_in_plane_percent": -1.05, "strain_along_growth_axis_percent": 0.95, "mean_tensile_stress_in_plane_GPa": -1.2, "mean_bond_lengths_A": {"Mg–Se": 2.523, "Mg–Te": 2.695, "Zn–Se": 2.447, "Zn–Te": 2.574}, "band_gap_eV": {"HSE06": 2.396, "HSE06 with spin–orbit coupling": 2.267}, "HSE06_valleys_above_conduction_edge_eV": {"Γ": [0.0], "L": [1.27, 1.26, 1.15, 1.12], "X": [1.27, 1.26, 1.19], "Δ": [1.4, 1.4, 1.31]}, "splitting_of_top_two_valence_bands_from_its_parents_under_this_strain_eV": 0.07, "small_cells_own_highest_level_above_the_valence_edge_eV": 0.007, "structure_before_relaxing": {"cell_A": [[7.992, 0.0, 0.0], [0.0, 11.302, 0.0], [0.0, 0.0, 8.128]], "symbols": ["Zn", "Se", "Zn", "Se", "Zn", "Te", "Zn", "Se", "Zn", "Se", "Zn", "Se", "Mg", "Se", "Zn", "Se", "Zn", "Se", "Zn", "Se", "Zn", "Se", "Mg", "Se", "Zn", "Se", "Zn", "Se", "Zn", "Se", "Zn", "Se"], "positions_A": [[0.0, 0.0, 1.016], [0.0, 1.413, 3.048], [1.998, 2.826, 3.048], [1.998, 4.238, 1.016], [0.0, 0.0, 5.08], [0.0, 1.413, 7.112], [1.998, 2.826, 7.112], [1.998, 4.238, 5.08], [0.0, 5.651, 1.016], [0.0, 7.064, 3.048], [1.998, 8.476, 3.048], [1.998, 9.889, 1.016], [0.0, 5.651, 5.08], [0.0, 7.064, 7.112], [1.998, 8.476, 7.112], [1.998, 9.889, 5.08], [3.996, 0.0, 1.016], [3.996, 1.413, 3.048], [5.994, 2.826, 3.048], [5.994, 4.238, 1.016], [3.996, 0.0, 5.08], [3.996, 1.413, 7.112], [5.994, 2.826, 7.112], [5.994, 4.238, 5.08], [3.996, 5.651, 1.016], [3.996, 7.064, 3.048], [5.994, 8.476, 3.048], [5.994, 9.889, 1.016], [3.996, 5.651, 5.08], [3.996, 7.064, 7.112], [5.994, 8.476, 7.112], [5.994, 9.889, 5.08]]}, "structure_after_relaxing": {"cell_A": [[7.992, 0.0, 0.0], [0.0, 11.302, 0.0], [0.0, 0.0, 8.153]], "symbols": ["Zn", "Se", "Zn", "Se", "Zn", "Te", "Zn", "Se", "Zn", "Se", "Zn", "Se", "Mg", "Se", "Zn", "Se", "Zn", "Se", "Zn", "Se", "Zn", "Se", "Mg", "Se", "Zn", "Se", "Zn", "Se", "Zn", "Se", "Zn", "Se"], "positions_A": [[0.015, -0.078, 1.111], [0.011, 1.399, 3.056], [2.023, 2.817, 3.047], [2.02, 4.251, 1.038], [0.018, -0.086, 5.001], [0.007, 1.368, 7.132], [2.082, 2.877, 7.151], [2.063, 4.197, 5.084], [0.028, 5.693, 1.042], [0.012, 7.121, 3.011], [2.021, 8.487, 3.044], [2.026, 9.853, 1.036], [0.004, 5.68, 5.095], [0.008, 7.106, 7.199], [2.021, 8.491, 7.147], [2.023, 9.832, 5.079], [3.991, -0.014, 1.038], [4.002, 1.378, 3.051], [5.985, 2.805, 3.033], [5.993, 4.317, 1.105], [3.995, -0.021, 5.077], [3.939, 1.312, 7.139], [5.824, 2.961, 7.135], [5.922, 4.261, 4.993], [3.985, 5.703, 1.047], [3.987, 7.076, 3.057], [5.974, 8.479, 3.041], [5.975, 9.865, 1.034], [3.971, 5.702, 5.067], [4.004, 7.051, 7.134], [5.988, 8.499, 7.146], [5.984, 9.844, 5.078]]}}, "second_layer": {"material": "AlP0.8125Sb0.1875", "cell": "one special quasirandom structure of 32 atoms", "unstrained_a_by_Vegards_law_A": 5.595, "mean_strain_in_plane_percent": 1.0, "strain_along_growth_axis_percent": -0.65, "mean_tensile_stress_in_plane_GPa": 2.0, "mean_bond_lengths_A": {"Al–P": 2.399, "Al–Sb": 2.602}, "band_gap_eV": {"HSE06": 1.666, "HSE06 with spin–orbit coupling": 1.595}, "HSE06_valleys_above_conduction_edge_eV": {"X": [0.05, 0.05, 0.0], "Δ": [0.18, 0.18, 0.15], "L": [0.99, 0.99, 1.12, 1.12], "Γ": [1.34]}, "splitting_of_top_two_valence_bands_from_its_parents_under_this_strain_eV": 0.087, "small_cells_own_highest_level_above_the_valence_edge_eV": 0.265, "structure_before_relaxing": {"cell_A": [[7.992, 0.0, 0.0], [0.0, 11.302, 0.0], [0.0, 0.0, 7.865]], "symbols": ["Al", "P", "Al", "P", "Al", "P", "Al", "P", "Al", "P", "Al", "P", "Al", "P", "Al", "Sb", "Al", "P", "Al", "P", "Al", "P", "Al", "Sb", "Al", "P", "Al", "P", "Al", "P", "Al", "Sb"], "positions_A": [[0.0, 0.0, 0.983], [0.0, 1.413, 2.95], [1.998, 2.826, 2.95], [1.998, 4.238, 0.983], [0.0, 0.0, 4.916], [0.0, 1.413, 6.882], [1.998, 2.826, 6.882], [1.998, 4.238, 4.916], [0.0, 5.651, 0.983], [0.0, 7.064, 2.95], [1.998, 8.476, 2.95], [1.998, 9.889, 0.983], [0.0, 5.651, 4.916], [0.0, 7.064, 6.882], [1.998, 8.476, 6.882], [1.998, 9.889, 4.916], [3.996, 0.0, 0.983], [3.996, 1.413, 2.95], [5.994, 2.826, 2.95], [5.994, 4.238, 0.983], [3.996, 0.0, 4.916], [3.996, 1.413, 6.882], [5.994, 2.826, 6.882], [5.994, 4.238, 4.916], [3.996, 5.651, 0.983], [3.996, 7.064, 2.95], [5.994, 8.476, 2.95], [5.994, 9.889, 0.983], [3.996, 5.651, 4.916], [3.996, 7.064, 6.882], [5.994, 8.476, 6.882], [5.994, 9.889, 4.916]]}, "structure_after_relaxing": {"cell_A": [[7.992, 0.0, 0.0], [0.0, 11.302, 0.0], [0.0, 0.0, 7.861]], "symbols": ["Al", "P", "Al", "P", "Al", "P", "Al", "P", "Al", "P", "Al", "P", "Al", "P", "Al", "Sb", "Al", "P", "Al", "P", "Al", "P", "Al", "Sb", "Al", "P", "Al", "P", "Al", "P", "Al", "Sb"], "positions_A": [[0.021, -0.045, 0.983], [0.026, 1.46, 2.866], [1.998, 2.861, 2.914], [1.998, 4.248, 0.983], [-0.0, 0.244, 4.913], [0.026, 1.46, 6.96], [1.998, 2.861, 6.913], [1.998, 4.243, 4.913], [0.008, 5.578, 0.983], [0.023, 7.026, 2.879], [1.998, 8.383, 2.785], [1.998, 9.896, 0.983], [0.135, 5.748, 4.913], [0.023, 7.026, 6.948], [1.998, 8.383, 7.042], [1.998, 9.893, 4.913], [3.975, -0.045, 0.983], [3.97, 1.46, 2.866], [5.994, 2.74, 2.787], [5.994, 4.25, 0.983], [3.996, 0.244, 4.913], [3.97, 1.46, 6.96], [5.994, 2.74, 7.039], [5.994, 4.242, 4.913], [3.988, 5.578, 0.983], [3.973, 7.026, 2.879], [5.994, 8.356, 2.809], [5.994, 9.886, 0.983], [3.861, 5.748, 4.913], [3.973, 7.026, 6.948], [5.994, 8.357, 7.018], [5.994, 9.895, 4.913]]}}, "superlattice_before_relaxing": {"cell_A": [[7.992, 0.0, 0.0], [0.0, 11.302, 0.0], [0.0, 0.0, 32.028]], "symbols": ["Zn", "Se", "Zn", "Se", "Zn", "Te", "Zn", "Se", "Zn", "Se", "Zn", "Se", "Mg", "Se", "Zn", "Se", "Zn", "Se", "Zn", "Se", "Zn", "Se", "Mg", "Se", "Zn", "Se", "Zn", "Se", "Zn", "Se", "Zn", "Se", "Zn", "Se", "Zn", "Se", "Zn", "Te", "Zn", "Se", "Zn", "Se", "Zn", "Se", "Mg", "Se", "Zn", "Se", "Zn", "Se", "Zn", "Se", "Zn", "Se", "Mg", "Se", "Zn", "Se", "Zn", "Se", "Zn", "Se", "Zn", "Se", "Al", "P", "Al", "P", "Al", "P", "Al", "P", "Al", "P", "Al", "P", "Al", "P", "Al", "Sb", "Al", "P", "Al", "P", "Al", "P", "Al", "Sb", "Al", "P", "Al", "P", "Al", "P", "Al", "Sb", "Al", "P", "Al", "P", "Al", "P", "Al", "P", "Al", "P", "Al", "P", "Al", "P", "Al", "Sb", "Al", "P", "Al", "P", "Al", "P", "Al", "Sb", "Al", "P", "Al", "P", "Al", "P", "Al", "Sb"], "positions_A": [[0.015, 11.224, 1.111], [0.011, 1.399, 3.056], [2.023, 2.817, 3.047], [2.02, 4.251, 1.038], [0.018, 11.216, 5.001], [0.007, 1.368, 7.132], [2.082, 2.877, 7.151], [2.063, 4.197, 5.084], [0.028, 5.693, 1.042], [0.012, 7.121, 3.011], [2.021, 8.487, 3.044], [2.026, 9.853, 1.036], [0.004, 5.68, 5.095], [0.008, 7.106, 7.199], [2.021, 8.491, 7.147], [2.023, 9.832, 5.079], [3.991, 11.288, 1.038], [4.002, 1.378, 3.051], [5.985, 2.805, 3.033], [5.993, 4.317, 1.105], [3.995, 11.281, 5.077], [3.939, 1.312, 7.139], [5.824, 2.961, 7.135], [5.922, 4.261, 4.993], [3.985, 5.703, 1.047], [3.987, 7.076, 3.057], [5.974, 8.479, 3.041], [5.975, 9.865, 1.034], [3.971, 5.702, 5.067], [4.004, 7.051, 7.134], [5.988, 8.499, 7.146], [5.984, 9.844, 5.078], [0.015, 11.224, 9.264], [0.011, 1.399, 11.209], [2.023, 2.817, 11.2], [2.02, 4.251, 9.191], [0.018, 11.216, 13.154], [0.007, 1.368, 15.285], [2.082, 2.877, 15.304], [2.063, 4.197, 13.237], [0.028, 5.693, 9.195], [0.012, 7.121, 11.164], [2.021, 8.487, 11.197], [2.026, 9.853, 9.189], [0.004, 5.68, 13.248], [0.008, 7.106, 15.352], [2.021, 8.491, 15.3], [2.023, 9.832, 13.232], [3.991, 11.288, 9.191], [4.002, 1.378, 11.204], [5.985, 2.805, 11.186], [5.993, 4.317, 9.258], [3.995, 11.281, 13.23], [3.939, 1.312, 15.292], [5.824, 2.961, 15.288], [5.922, 4.261, 13.146], [3.985, 5.703, 9.2], [3.987, 7.076, 11.21], [5.974, 8.479, 11.194], [5.975, 9.865, 9.187], [3.971, 5.702, 13.22], [4.004, 7.051, 15.287], [5.988, 8.499, 15.299], [5.984, 9.844, 13.231], [0.021, 11.257, 17.289], [0.026, 1.46, 19.172], [1.998, 2.861, 19.22], [1.998, 4.248, 17.289], [7.992, 0.244, 21.219], [0.026, 1.46, 23.267], [1.998, 2.861, 23.219], [1.998, 4.243, 21.219], [0.008, 5.578, 17.289], [0.023, 7.026, 19.185], [1.998, 8.383, 19.091], [1.998, 9.896, 17.289], [0.135, 5.748, 21.219], [0.023, 7.026, 23.254], [1.998, 8.383, 23.348], [1.998, 9.893, 21.219], [3.975, 11.257, 17.289], [3.97, 1.46, 19.172], [5.994, 2.74, 19.093], [5.994, 4.25, 17.289], [3.996, 0.244, 21.219], [3.97, 1.46, 23.267], [5.994, 2.74, 23.345], [5.994, 4.242, 21.219], [3.988, 5.578, 17.289], [3.973, 7.026, 19.185], [5.994, 8.356, 19.115], [5.994, 9.886, 17.289], [3.861, 5.748, 21.219], [3.973, 7.026, 23.254], [5.994, 8.357, 23.324], [5.994, 9.895, 21.219], [0.021, 11.257, 25.15], [0.026, 1.46, 27.033], [1.998, 2.861, 27.081], [1.998, 4.248, 25.15], [7.992, 0.244, 29.08], [0.026, 1.46, 31.128], [1.998, 2.861, 31.08], [1.998, 4.243, 29.08], [0.008, 5.578, 25.15], [0.023, 7.026, 27.046], [1.998, 8.383, 26.952], [1.998, 9.896, 25.15], [0.135, 5.748, 29.08], [0.023, 7.026, 31.115], [1.998, 8.383, 31.209], [1.998, 9.893, 29.08], [3.975, 11.257, 25.15], [3.97, 1.46, 27.033], [5.994, 2.74, 26.954], [5.994, 4.25, 25.15], [3.996, 0.244, 29.08], [3.97, 1.46, 31.128], [5.994, 2.74, 31.206], [5.994, 4.242, 29.08], [3.988, 5.578, 25.15], [3.973, 7.026, 27.046], [5.994, 8.356, 26.976], [5.994, 9.886, 25.15], [3.861, 5.748, 29.08], [3.973, 7.026, 31.115], [5.994, 8.357, 31.185], [5.994, 9.895, 29.08]]}, "superlattice_after_relaxing": {"cell_A": [[7.992, 0.0, 0.0], [0.0, 11.302, 0.0], [0.0, 0.0, 32.028]], "symbols": ["Zn", "Se", "Zn", "Se", "Zn", "Te", "Zn", "Se", "Zn", "Se", "Zn", "Se", "Mg", "Se", "Zn", "Se", "Zn", "Se", "Zn", "Se", "Zn", "Se", "Mg", "Se", "Zn", "Se", "Zn", "Se", "Zn", "Se", "Zn", "Se", "Zn", "Se", "Zn", "Se", "Zn", "Te", "Zn", "Se", "Zn", "Se", "Zn", "Se", "Mg", "Se", "Zn", "Se", "Zn", "Se", "Zn", "Se", "Zn", "Se", "Mg", "Se", "Zn", "Se", "Zn", "Se", "Zn", "Se", "Zn", "Se", "Al", "P", "Al", "P", "Al", "P", "Al", "P", "Al", "P", "Al", "P", "Al", "P", "Al", "Sb", "Al", "P", "Al", "P", "Al", "P", "Al", "Sb", "Al", "P", "Al", "P", "Al", "P", "Al", "Sb", "Al", "P", "Al", "P", "Al", "P", "Al", "P", "Al", "P", "Al", "P", "Al", "P", "Al", "Sb", "Al", "P", "Al", "P", "Al", "P", "Al", "Sb", "Al", "P", "Al", "P", "Al", "P", "Al", "Sb"], "positions_A": [[0.018, 11.355, 0.856], [0.0, 1.304, 3.002], [2.019, 2.705, 3.06], [2.001, 4.18, 1.057], [0.008, 11.135, 4.957], [0.008, 1.29, 7.097], [2.078, 2.81, 7.129], [2.067, 4.132, 5.062], [0.011, 5.659, 0.902], [-0.001, 7.035, 2.958], [2.014, 8.401, 3.056], [2.002, 9.865, 1.086], [0.021, 5.624, 5.061], [-0.001, 7.024, 7.185], [2.008, 8.417, 7.146], [2.01, 9.748, 5.079], [3.982, 11.349, 0.866], [3.999, 1.274, 3.035], [5.977, 2.705, 3.069], [5.999, 4.185, 1.107], [3.979, 11.2, 5.067], [3.938, 1.245, 7.127], [5.832, 2.884, 7.128], [5.935, 4.2, 4.993], [3.994, 5.65, 0.921], [3.994, 6.987, 3.009], [5.974, 8.417, 3.05], [5.993, 9.854, 1.04], [3.979, 5.641, 5.046], [3.993, 6.978, 7.126], [5.98, 8.421, 7.146], [5.973, 9.768, 5.082], [0.002, 11.162, 9.248], [-0.0, 1.333, 11.206], [2.015, 2.753, 11.212], [2.015, 4.172, 9.185], [0.008, 11.137, 13.143], [0.022, 1.316, 15.281], [2.076, 2.916, 15.434], [2.067, 4.117, 13.263], [0.023, 5.613, 9.186], [0.007, 7.041, 11.166], [2.016, 8.412, 11.185], [2.013, 9.786, 9.182], [0.027, 5.624, 13.268], [-0.002, 7.072, 15.383], [2.013, 8.543, 15.386], [2.007, 9.749, 13.22], [3.978, 11.225, 9.186], [3.991, 1.307, 11.215], [5.972, 2.741, 11.182], [5.986, 4.241, 9.245], [3.976, 11.193, 13.236], [3.923, 1.247, 15.319], [5.825, 2.921, 15.288], [5.939, 4.201, 13.135], [3.979, 5.63, 9.194], [3.983, 6.999, 11.216], [5.97, 8.407, 11.192], [5.965, 9.796, 9.183], [3.974, 5.63, 13.241], [3.999, 7.024, 15.311], [5.979, 8.567, 15.407], [5.975, 9.768, 13.232], [0.016, 11.177, 17.48], [0.028, 1.537, 19.201], [2.005, 2.94, 19.22], [2.017, 4.326, 17.295], [7.992, 0.324, 21.246], [0.029, 1.529, 23.288], [2.004, 2.923, 23.232], [2.001, 4.299, 21.236], [0.012, 5.623, 17.365], [0.034, 7.093, 19.221], [2.005, 8.437, 19.096], [2.011, 9.904, 17.274], [0.138, 5.801, 21.24], [0.028, 7.096, 23.259], [2.004, 8.454, 23.346], [2.001, 9.973, 21.215], [3.975, 11.235, 17.4], [3.977, 1.542, 19.171], [5.998, 2.83, 19.051], [5.99, 4.373, 17.275], [4.006, 0.318, 21.22], [3.977, 1.525, 23.271], [5.998, 2.809, 23.356], [6.0, 4.29, 21.217], [3.998, 5.639, 17.368], [3.969, 7.096, 19.227], [5.991, 8.395, 19.125], [5.977, 9.915, 17.313], [3.867, 5.794, 21.242], [3.978, 7.095, 23.259], [5.998, 8.426, 23.328], [6.001, 9.962, 21.218], [0.025, 11.32, 25.157], [0.029, 1.525, 27.03], [2.004, 2.922, 27.079], [2.004, 4.317, 25.156], [7.996, 0.31, 29.07], [0.033, 1.54, 31.085], [2.002, 2.887, 31.013], [2.003, 4.318, 29.069], [0.013, 5.649, 25.153], [0.028, 7.101, 27.041], [2.004, 8.455, 26.974], [2.004, 9.961, 25.161], [0.143, 5.817, 29.063], [0.032, 7.072, 31.086], [2.003, 8.385, 31.195], [2.003, 9.964, 29.115], [3.981, 11.322, 25.15], [3.977, 1.524, 27.028], [5.998, 2.81, 26.972], [5.998, 4.32, 25.163], [4.001, 0.312, 29.073], [3.971, 1.54, 31.094], [5.998, 2.762, 31.175], [5.998, 4.324, 29.1], [3.993, 5.65, 25.156], [3.978, 7.099, 27.048], [5.998, 8.428, 26.994], [5.998, 9.951, 25.161], [3.863, 5.818, 29.073], [3.972, 7.069, 31.103], [5.997, 8.336, 31.15], [5.998, 9.963, 29.111]]}, "run_times": ["r²SCAN+rVV10 relaxation of a strained layer in VASP, 2 runs (32 atoms): 991 to 2,659 s each on 16 vCPUs (AMD EPYC, Intel Xeon).", "r²SCAN and HSE06 levels of a strained layer in VASP, 2 runs (32 atoms): 421 to 1,796 s each on 16 vCPUs (AMD EPYC).", "r²SCAN levels of a strained layer, without and with spin–orbit coupling, in VASP, 2 runs (32 atoms): 387 to 768 s each on 16 vCPUs (AMD EPYC).", "r²SCAN relaxation of the superlattice in VASP (128 atoms): 3,174 s on 60 vCPUs (Intel Xeon)."]}